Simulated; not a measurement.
{"formula": "Cd2V2O7", "space_group": "C2/m", "property": "refractive index and optical absorption", "method": {"name": "r²SCAN by independent particles, moved to HSE06's gap, without excitons, local fields, phonons or spin–orbit coupling", "program": "dft", "known_error": "In our tests on 54 crystals with direct gaps over 1.2 eV, it missed the refractive index measured below the gap by 3% on average, while Abbe numbers were about a quarter too high, and absorption near the edge was often only half the measured."}, "notes": ["The onsets share the error of HSE06's gap. In our tests on 25 oxides of early transition metals to which it gave 2 to 4 eV, HSE06 missed the measured gap, mostly an edge of absorption, by 0.4 eV on average, and was usually too wide.", "Coordinates of k are in the reciprocal axes of the conventional cell.", "The remaining notes are on the crystal's structure and ground state.", "In our tests on thirteen oxides of pentavalent V, the gap in r²SCAN was from 13% narrower than the measured one to 30% wider, and more often wider."], "values": {"refractive_index_at_long_wavelengths": 2.07, "electronic_permittivity": 4.27, "refractive_index_at_589_nm": 2.14, "refractive_index_at_589_nm_by_polarisation": {"at 16° from a": 2.08, "along b": 2.16, "at 30° from c": 2.18}, "birefringence_at_long_wavelengths": 0.096, "birefringence_at_589_nm": 0.1, "abbe_number": 20, "onset_of_direct_absorption_at_1_per_μm_eV": 4.21, "onset_above_band_gap_eV": 0.25, "onset_of_direct_absorption_at_10_per_μm_eV": 4.28, "direct_absorption_at_589_nm_per_μm": 0, "efficiency_of_an_ideal_solar_cell_0.5_μm_thick_by_direct_absorption_percent": 0.0}, "structure": {"cell": {"a": 7.049, "b": 9.028, "c": 4.991, "beta": 103.09}, "sites": [["Cd", "4g", 0, 0.3059, 0], ["V", "4i", 0.2267, 0, 0.4083], ["O", "2c", 0, 0, 0.5], ["O", "4i", 0.3949, 0, 0.7113], ["O", "8j", 0.2376, 0.1552, 0.2203]], "relaxed_in": "r²SCAN", "starting_structure": "a calculated one from the Materials Project"}, "ground_state": {"method": "r²SCAN", "program": "dft", "energy_above_hull_meV_per_atom": 0, "magnetic_order": "none"}, "notes_on_the_results": {"notes": ["Every transition is moved up by 1.13 eV, which makes the least direct gap 4.21 eV, as in HSE06. The band gap in HSE06 is 3.95 eV, and without phonons nothing is absorbed between the two.", "The transition across r²SCAN's least direct gap, at a point near k = (0.54, 0.25, −0.21), is weak: its Kane energy 2|p|²/m is 0.38 eV, as a mean over polarisations. No transition at that point up to 3.0 eV higher has a mean Kane energy of 1 eV. But absorption is strong just above that gap, so the transition across the least direct gap doesn't describe the edge.", "The polarisations' onsets lie close together: their spread, from where one reaches 1 per μm to where all do, is 0.03 eV.", "Up to 11 eV, the mean ε₂, smoothed, has peaks of 4.3 at 5.0 eV, 4.8 at 5.9 eV, 5.9 at 7.9 eV and 3.2 at 9.9 eV."]}, "run_times": {"this_property": ["HSE06 single point with band energies (11 atoms, 75 k-points, bands at 9 k-points): 18 s on 16 vCPUs (AMD EPYC).", "r²SCAN single point with independent-particle optics, 2 runs (11 atoms, 120 k-points): 9 s (1 k-point for the optics, 28 empty bands) and 3.0 min (44 empty bands) on 4 vCPUs (AMD EPYC).", "Together these used 18 vCPU-minutes."]}}